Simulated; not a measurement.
{"formula": "Y3NS2", "space_group": "P-3m1", "property": "electric field gradients and quadrupole couplings", "method": {"name": "r²SCAN", "program": "dft", "known_error": "In our tests on 74 crystals, 83 quadrupole couplings of various elements lay typically 10% from the measured ones, and within 25% four times in five, though small ones can be far off."}, "notes": ["The gradients are for atoms at rest. Vzz is the tensor's principal value of largest size. A coupling is the size of eQVzz/h, for the isotope's tabulated quadrupole moment Q (Stone, IAEA, INDC(NDS)-0833, 2021). A site's number counts its element's sites in the structure's order."], "caution": "Some of these results are doubtful; see the notes after them.", "values": {"sites": {"Y1": {"Vzz_1e21_V_per_m2": -2.69, "asymmetry": 0.0}, "Y2": {"Vzz_1e21_V_per_m2": 1.69, "asymmetry": 0.0}, "N": {"Vzz_1e21_V_per_m2": -0.3, "asymmetry": 0.0, "Vzz_axis": "along c", "isotope": "14N", "quadrupole_coupling_size_MHz": 0.146, "highest_NQR_line_MHz": 0.11}, "S": {"Vzz_1e21_V_per_m2": 1.54, "asymmetry": 0.0, "isotope": "33S", "quadrupole_coupling_size_MHz": 2.58, "highest_NQR_line_MHz": 1.29}}}, "structure": {"cell": {"a": 3.696, "c": 9.525}, "sites": [["Y", "1a", 0, 0, 0], ["Y", "2d", "1/3", "2/3", 0.3647], ["N", "1b", 0, 0, 0.5], ["S", "2d", "1/3", "2/3", 0.8211]], "relaxed_in": "r²SCAN", "starting_structure": "a calculated one from the Open Quantum Materials Database"}, "ground_state": {"method": "r²SCAN", "program": "dft", "energy_above_hull_meV_per_atom": 37, "magnetic_order": "none"}, "notes_on_the_results": {"notes": ["At N, a coarser mesh of k-points changes the gradient by 8%.", "By Löwdin's projections, N's p orbital along the axis of Vzz holds 1.43 electrons, and the two across it 1.41 each on average. These counts move charge from anions to cations, so they compare only between sites with like neighbours, and to about 0.03 electron. In our tests an imbalance of under 0.2 electron followed the gradient poorly.", "At Y1, Y2 and S, a coarser mesh of k-points may change the gradient by up to a quarter, or by 0.04 × 10²¹ V/m² where it is small."]}, "run_times": {"this_property": ["r²SCAN single point with electric field gradients (6 atoms, 3,888 k-points): 5 s on 16 vCPUs (AMD EPYC).", "r²SCAN single point with electric field gradients (6 atoms, 2,023 k-points): 18 s on 4 vCPUs (Intel Xeon).", "r²SCAN single point (6 atoms, 882 k-points): 11 s on 4 vCPUs (Intel Xeon).", "Together these used 3.3 vCPU-minutes."]}}